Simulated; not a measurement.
{"material": "amorphous Ga₁₁Te₈₉", "family": "selector and phase-change alloys", "design": {"base": "Te", "second": "Ga", "second_percent": 11, "third": null, "third_percent": 0, "fourth": null, "fourth_percent": 0}, "nominal_atomic_percent": {"Ga": 11.0, "Te": 89.0}, "method": "One cell of this glass. A learned potential (a NEP) made a melt of about 100 atoms at 1400 K. The DFT code then cooled it on r²SCAN+rVV10's own forces, from 1200 to 300 K at 14 K/ps under 0.3 GPa, at Γ, with large-core PAW datasets, a cutoff of 300 eV, a smearing of 0.15 eV, steps of 12 fs and a loose convergence of the electrons. It then relaxed the atoms and the volume at 0 K, with its usual datasets. One cell's values scatter about the glass's. The load was chosen to bring six trial glasses near their measured densities when a learned potential cooled them. So fast a quench leaves more disorder than a real glass has, and the composition may really crystallise or unmix. The DFT code calculated the cells in r²SCAN+rVV10 at Γ, without spin. A cell counts as relaxed if no force is over 0.15 eV/Å. A learned potential proposes how the ions follow a strain or a field, and directions in which it slides are pinned. That can leave one cell's modulus a fifth too high. The moduli are Voigt's averages, an upper bound. Neighbours are counted within 0.4 Å of the sum of their covalent radii but not across four-membered rings, and their means are over the atoms. The mean bond length averages each kind of bond's median. The formation energy is from the elements' crystals, in the same build and at the same cutoff but on their own k-meshes, with no correction. The electrons' responses are plain r²SCAN's. ε∞ and the Born charges are by perturbation theory, on a shifted 2×2×2 mesh. The spectrum is the DFT code's, of independent electrons on a 2×2×2 mesh, with the empty bands raised by HSE06's shift. Tauc's line is fitted where α is 100,000 to 400,000 per cm. The index is at 1550 nm, from that spectrum alone. The index leaves out the defects' absorption, below the Tauc gap or under 0.25 eV in r²SCAN. From that cut up to the foot of the range of Tauc's fit, or to 0.2 eV above the cut if that is higher, ε₂ is capped by a curve of Tauc's form, (1 − cut/E)², which is scaled to meet the spectrum there, so that ε₂ falls to zero with no step. That shape is a choice. The cut, and the share of ε₂ that the cap keeps, are the whole glass's. A nearly gapless cell's index can be a fifth from the others'. The gap between a cell's HSE06 levels is left out where its gap at Γ in r²SCAN+rVV10 is under 0.25 eV, as such a cell may have a lower state with spin.", "check_against_measurements": "None of these values has been checked against measurements.", "atoms_in_the_cell": {"Ga": 10, "Te": 87}, "density_g_per_cm3": 5.619, "youngs_modulus_gpa": null, "mean_coordination": 2.454, "mean_bond_length_angstrom": 2.761, "formation_energy_ev_per_atom": 0.006, "refractive_index": 4.324, "tauc_gap_ev": 0.89, "bulk_modulus_gpa": null, "shear_modulus_gpa": null, "hse06_gap_between_levels_at_gamma_ev": null, "failures": ["It gave no response to a field. Its gap in r²SCAN is under 0.25 eV, at Γ or on a 2×2×2 mesh, which is too narrow for a response to a field."], "structure_relaxed_by_dft": {"cubic_cell_side_angstrom": 15.163, "positions_angstrom": {"Ga": [[6.981, 2.781, 0.602], [8.452, 0.504, 10.216], [4.177, 1.104, 9.997], [12.866, 5.508, 1.573], [4.658, 8.042, 7.762], [12.126, 0.558, 8.02], [2.186, 13.975, 13.087], [0.86, 3.419, 9.799], [11.841, 8.005, 4.254], [10.225, 10.751, 13.032]], "Te": [[2.755, 2.715, 11.449], [7.773, 13.356, 11.397], [8.683, 4.498, 8.393], [12.491, 3.007, 7.065], [6.513, 2.242, 9.826], [11.3, 4.012, 9.535], [8.313, 9.071, 12.495], [3.638, 10.762, 3.658], [13.525, 11.202, 8.376], [5.985, 10.02, 6.632], [2.367, 10.405, 11.142], [10.276, 8.058, 10.38], [2.237, 7.616, 6.478], [6.238, 1.687, 6.508], [13.165, 8.948, 0.135], [5.736, 14.168, 0.466], [6.473, 8.138, 1.056], [10.02, 0.084, 14.009], [6.905, 11.535, 8.999], [7.006, 10.504, 14.707], [2.577, 2.431, 4.201], [4.434, 14.033, 11.429], [0.415, 11.188, 0.296], [13.703, 8.707, 9.596], [0.67, 4.48, 4.196], [3.837, 5.759, 10.789], [0.806, 1.039, 13.509], [13.051, 0.244, 10.482], [0.427, 12.56, 11.752], [10.419, 12.55, 11.081], [3.118, 13.084, 4.978], [3.013, 6.719, 3.996], [9.572, 14.856, 7.927], [11.076, 6.933, 0.023], [12.365, 13.668, 14.055], [0.849, 9.775, 5.149], [14.043, 6.113, 11.731], [11.519, 3.91, 3.231], [14.665, 11.878, 2.88], [5.916, 5.992, 4.885], [9.685, 8.257, 2.768], [14.064, 7.285, 3.041], [9.768, 10.271, 8.436], [6.305, 11.678, 2.851], [4.167, 12.53, 9.065], [9.436, 11.635, 0.22], [0.844, 11.686, 7.149], [10.064, 11.965, 4.837], [14.25, 15.035, 0.305], [3.17, 0.538, 7.646], [3.289, 3.39, 0.057], [5.123, 5.487, 7.487], [13.786, 3.271, 11.183], [0.726, 1.935, 7.645], [7.93, 6.733, 9.862], [8.495, 1.497, 2.298], [2.317, 9.114, 0.233], [1.261, 6.033, 9.667], [14.287, 4.014, 0.024], [8.448, 4.314, 14.218], [10.296, 1.733, 11.69], [5.689, 1.232, 13.988], [4.846, 7.39, 14.172], [10.902, 2.137, 0.855], [6.113, 5.044, 12.996], [1.235, 8.573, 12.91], [13.751, 2.431, 4.203], [2.083, 1.376, 1.729], [4.613, 8.434, 10.351], [0.459, 14.592, 9.576], [8.67, 5.094, 5.345], [12.416, 10.467, 4.966], [11.348, 5.875, 12.558], [8.83, 5.62, 2.526], [5.15, 4.157, 1.975], [13.295, 14.124, 6.328], [8.633, 8.708, 6.493], [0.939, 14.178, 3.567], [3.197, 12.987, 0.148], [13.916, 7.017, 7.426], [1.406, 5.526, 0.097], [5.796, 0.776, 3.795], [6.838, 13.508, 4.784], [9.009, 1.986, 6.31], [11.461, 14.31, 4.286], [12.685, 9.968, 12.78], [11.284, 6.66, 6.462]]}}, "notes_on_the_results": {"why_null": "Values of hse06_gap_between_levels_at_gamma_ev that aren't known to be sound are left out. Values of youngs_modulus_gpa, bulk_modulus_gpa and shear_modulus_gpa that aren't known to be sound are left out."}, "run_times": ["melt and quench on a learned NEP in LAMMPS, and an anneal on PET-MAD-S 1.6, of which only 4 hot melts are used here, 6 runs (97 to 104 atoms): 661 to 876 s each on 4 vCPUs (AMD EPYC).", "r²SCAN+rVV10 dynamics in the DFT code, for one of a quench's four stages, 16 runs (97 to 104 atoms): 155 to 258 s each on one H100.", "r²SCAN+rVV10 relaxation, 4 runs (97 to 104 atoms): 103 to 271 s each on 8 vCPUs (AMD EPYC).", "r²SCAN optical spectrum and HSE06 levels in the DFT code, 4 runs (97 to 104 atoms): 267 to 502 s each on 16 vCPUs (Intel Xeon).", "r²SCAN+rVV10 elastic constants in the DFT code, with the ions' moves proposed by the learned potential PET-MAD-S 1.6, 4 runs (97 to 104 atoms): 179 to 303 s each on 16 vCPUs (AMD EPYC, Intel Xeon).", "r²SCAN response to a field in the DFT code, 2 runs (103 to 104 atoms): 25 to 42 s each on one H100.", "r²SCAN+rVV10 force constants in the DFT code, along moves proposed by the learned potential PET-MAD-S 1.6, 2 runs (103 to 104 atoms): 108 to 155 s each on 16 vCPUs (AMD EPYC)."]}